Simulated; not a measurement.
{"material": "amorphous SiO₂/largely crystalline HfO₂ with an oxide layer of 75% Zr and 25% Dy", "family": "dipole layers between amorphous silica and largely crystalline hafnia", "design": {"dopant": "Dy", "codopant": "Zr", "share": 75}, "added_cations_1e14_per_cm2": {"Dy": 1.81, "Zr": 5.44}, "method": "Learned potentials made this structure. NEP89 quenched the two films, and PET-MAD relaxed them, and then, with every mass set to 25 u, melted the middle of the stack at 5000 K, held it at 3200 K for 4.5 ps, cooled it to 1400 K in 9 ps and then to 100 K, and relaxed it. r²SCAN in our DFT code at 500 eV (PAW, Γ point, dipole correction) then relaxed it for up to 12 steps, towards 0.12 eV/Å. Atoms tagged 0 stayed where the potentials put them, and those tagged 2 moved as one body. The undoped stacks' and crystalline oxides' values were calculated beforehand in our DFT code, with the same PAW files. A threshold shift is the vacuum step of a blank, which is the same stack with a layer of HfO₂, less this stack's. The learned potential is poor for open 4f shells, so it melted Y in place of Dy, and only the DFT relaxation tells the two apart. There Dy is trivalent, with its 4f electrons held in the core, so their levels are left out of the gap.", "check_against_measurements": "This method missed its check: for six elements, differences between mean shifts were 0.32 V off, where 0.25 was allowed and predicting no change gives 0.44. That supports a large change's direction, and not its size. The other quantities are unchecked. Measured with Dy alone, in other stacks: about −0.25 V from a 1 nm cap, of which an unknown share reached the interface (Van Elshocht et al., Journal of Vacuum Science and Technology B 27, 209, 2009). No measured shift was compared for Zr.", "limits": "There is no silicon channel, gate metal or fixed charge, and the layer was put at the interface by hand. The potentials have no explicit long-range electrostatics. PET-MAD's energies favour large dipoles more than r²SCAN's do, so it probably exaggerates differences between layers. The slab's free faces can set its gap. The melt's height is fixed by an assumed volume for each oxide, which the added thickness mostly repeats.", "note": "This is one small glass. Its step scatters from glass to glass by 0.6 to 1.2 V, depending on the layer, so only the mean of many is a prediction. A state's shares are as our DFT code divides it among the atoms, and another division would give other shares.", "caution": "Some of these results are doubtful; see the notes after them.", "zero_of_the_shifts": "The blank only adds HfO₂ to HfO₂, which should shift nothing, yet its vacuum step lies 0.26 ± 0.05 V from that of the stack with no layer, for an unknown cause. So the zero of these shifts is unsure by about that much, and those from the blank were mostly more negative than the measured ones. This layer's mean shift is negative from the blank and positive from the stack with no layer, so the calculation doesn't show which way it moves a threshold.", "threshold_shift_of_all_cells_V": {"mean": -0.199, "standard_error": 0.063, "cells": 128, "mean_from_the_stack_with_no_layer": 0.065}, "r2SCAN": {"vacuum_step_hafnia_less_silica_eV": -0.122, "slab_gap_eV": 3.455, "highest_filled_state_shares": {"O": 0.95, "Si": 0.0, "Hf": 0.05, "Zr": 0.0, "Dy": 0.0}, "lowest_empty_state_shares": {"O": 0.35, "Si": 0.03, "Hf": 0.02, "Zr": 0.6, "Dy": 0.0}, "threshold_shift_V": -1.229, "largest_force_left_eV_per_angstrom": 0.059, "dopants": {"Dy": {"effective_coordination_number": 6.22, "oxygen_bond_angstrom": 2.291, "share_of_its_oxygens_on_Si": 0.0, "share_of_its_oxygens_on_Hf": 0.85}, "Zr": {"effective_coordination_number": 4.98, "oxygen_bond_angstrom": 2.075, "share_of_its_oxygens_on_Si": 0.29, "share_of_its_oxygens_on_Hf": 0.67}}, "Si_O_Si_bridges": 44, "oxygens_on_one_Si": 8, "O_O_bonds": 0}, "structure_from_the_learned_potentials": {"cell_angstrom": [10.5, 10.5, 29.0], "elements": "O O O O Si O O Si O Si O Si O O O O O Si Si O O Si Si Si O Si O O O Si O O O Si Si O O O Si O Si O O Si O Si O O Si O O O O O Si O O O O O O Si O Si Si O O O Si O O Si O O Hf O O O O O Hf O Hf Hf O O O Hf Hf O Hf Hf O O Hf Hf O O O O O O O O O Hf O O Hf Hf O O O O O O O Hf O O O Hf Hf Hf O Hf Hf O O O Hf O O O Hf O O O Hf O Hf O Hf O O Zr Zr O Zr Zr Dy O O O O O Zr O Zr O O O O Dy O O O", "tags": "11101010110011101010101001111111010100000111000000000001100111001111000111221212221211212222211111112212122121221211212111211122221221122111212211111111111111111111111", "positions_angstrom": [[2.065, 5.562, 11.269], [8.143, 8.214, 9.898], [9.995, 2.142, 12.023], [5.884, 2.443, 5.555], [0.878, 1.461, 11.576], [0.564, 1.267, 5.47], [7.181, 1.668, 12.223], [8.22, 1.629, 8.355], [8.401, 5.927, 9.585], [3.539, 5.348, 10.562], [4.979, 0.571, 7.32], [3.121, 4.092, 7.737], [9.672, 8.742, 12.795], [0.513, 8.802, 10.256], [1.535, 7.943, 12.733], [8.508, 2.124, 5.315], [10.034, 6.517, 11.433], [9.2, 8.319, 5.932], [1.374, 8.029, 9.068], [8.0, 7.351, 5.326], [5.788, 0.723, 10.063], [5.835, 0.018, 8.573], [8.478, 6.913, 10.925], [1.862, 1.843, 8.832], [3.276, 1.653, 5.686], [4.311, 7.79, 9.136], [8.526, 2.313, 9.828], [3.21, 4.942, 9.059], [10.447, 4.144, 10.359], [0.584, 5.627, 10.533], [8.445, 4.164, 12.076], [0.871, 6.468, 9.174], [7.012, 6.582, 7.603], [8.55, 4.579, 13.693], [3.934, 6.487, 6.224], [2.877, 8.396, 9.572], [9.583, 1.3, 7.552], [5.411, 6.386, 5.53], [4.66, 1.943, 6.504], [0.157, 7.94, 5.283], [6.974, 6.236, 6.002], [1.053, 10.489, 12.162], [3.257, 1.965, 9.707], [9.244, 3.201, 11.004], [1.915, 0.639, 7.74], [9.534, 1.0, 5.948], [1.792, 3.168, 7.869], [2.84, 7.321, 5.365], [8.152, 7.243, 8.563], [7.395, 0.229, 8.167], [2.162, 9.77, 5.479], [4.149, 7.168, 7.666], [7.429, 4.682, 5.683], [3.195, 5.057, 6.45], [1.643, 8.293, 5.862], [4.527, 1.462, 12.108], [4.537, 6.636, 10.331], [9.048, 9.944, 5.681], [7.467, 2.858, 7.597], [9.287, 8.096, 17.854], [4.161, 3.998, 11.274], [6.005, 0.71, 11.694], [4.41, 3.12, 7.594], [1.981, 0.748, 6.095], [3.597, 2.463, 11.2], [0.777, 1.485, 9.949], [5.416, 8.97, 8.934], [2.199, 2.323, 12.05], [7.337, 3.072, 5.989], [9.196, 7.953, 7.535], [1.437, 8.235, 7.459], [0.574, 8.958, 11.902], [4.278, 5.867, 19.341], [1.974, 3.05, 14.63], [2.219, 0.542, 23.289], [0.466, 6.941, 23.714], [7.51, 3.293, 20.073], [2.222, 9.789, 21.705], [3.717, 7.78, 15.806], [5.72, 9.796, 21.702], [9.218, 0.543, 23.287], [5.719, 7.269, 21.902], [9.251, 9.574, 19.481], [5.719, 0.546, 23.286], [0.431, 5.78, 19.281], [5.788, 0.848, 19.059], [5.719, 2.019, 21.896], [0.357, 1.773, 18.531], [7.47, 8.383, 22.185], [7.47, 4.5, 23.659], [5.718, 5.795, 23.29], [0.47, 3.128, 22.187], [3.97, 4.5, 23.662], [3.875, 3.368, 19.957], [2.582, 9.246, 16.234], [0.56, 3.426, 15.833], [5.655, 2.173, 14.411], [2.45, 5.65, 17.658], [9.183, 5.643, 17.293], [0.497, 3.346, 20.06], [0.469, 4.498, 23.659], [9.22, 7.264, 21.893], [9.19, 1.085, 19.559], [7.472, 6.943, 23.712], [5.835, 7.981, 17.935], [7.47, 3.133, 22.185], [2.219, 7.261, 21.899], [7.483, 8.688, 20.074], [3.968, 8.381, 22.189], [9.164, 4.64, 19.395], [7.469, 9.751, 23.66], [0.468, 9.748, 23.656], [7.931, 10.34, 17.849], [2.219, 2.011, 21.898], [2.105, 1.099, 19.394], [3.95, 8.765, 20.053], [3.967, 6.941, 23.717], [5.779, 4.604, 19.628], [9.22, 2.014, 21.898], [9.21, 6.005, 13.935], [1.634, 3.274, 17.747], [2.168, 4.567, 19.402], [3.968, 3.132, 22.187], [4.229, 6.706, 17.445], [0.366, 10.21, 18.123], [2.138, 9.593, 19.438], [2.218, 5.792, 23.291], [5.718, 4.547, 21.704], [3.968, 1.692, 23.713], [3.97, 9.75, 23.662], [7.568, 1.823, 18.398], [7.468, 1.693, 23.711], [9.216, 9.792, 21.702], [9.224, 3.164, 18.085], [5.735, 9.403, 19.404], [9.22, 4.541, 21.701], [0.469, 1.69, 23.717], [0.459, 8.653, 20.136], [5.926, 3.587, 16.041], [5.73, 5.594, 16.671], [9.219, 5.794, 23.285], [7.393, 5.772, 19.144], [0.47, 8.378, 22.184], [2.221, 4.54, 21.706], [3.516, 10.187, 17.734], [7.692, 8.729, 13.467], [3.59, 1.901, 14.397], [2.036, 8.113, 17.942], [7.661, 6.981, 17.255], [7.678, 1.924, 14.172], [9.401, 9.935, 16.306], [8.304, 0.062, 14.415], [7.125, 4.286, 14.404], [0.012, 1.576, 16.402], [7.846, 8.055, 15.396], [4.096, 2.723, 16.231], [0.374, 7.056, 14.126], [5.893, 3.277, 18.084], [0.588, 6.684, 17.433], [7.526, 7.129, 12.188], [0.602, 8.402, 15.637], [6.242, 9.796, 12.463], [9.429, 3.375, 14.439], [3.919, 1.839, 18.283], [0.82, 5.662, 15.554], [2.981, 0.174, 14.88], [7.388, 2.188, 16.32]]}, "structure_after_r2SCAN": {"cell_angstrom": [10.5, 10.5, 29.0], "elements": "O O O O Si O O Si O Si O Si O O O O O Si Si O O Si Si Si O Si O O O Si O O O Si Si O O O Si O Si O O Si O Si O O Si O O O O O Si O O O O O O Si O Si Si O O O Si O O Si O O Hf O O O O O Hf O Hf Hf O O O Hf Hf O Hf Hf O O Hf Hf O O O O O O O O O Hf O O Hf Hf O O O O O O O Hf O O O Hf Hf Hf O Hf Hf O O O Hf O O O Hf O O O Hf O Hf O Hf O O Zr Zr O Zr Zr Dy O O O O O Zr O Zr O O O O Dy O O O", "tags": "11101010110011101010101001111111010100000111000000000001100111001111000111221212221211212222211111112212122121221211212111211122221221122111212211111111111111111111111", "positions_angstrom": [[2.064, 5.588, 11.268], [8.15, 8.238, 9.871], [9.956, 2.271, 11.988], [5.884, 2.443, 5.555], [0.822, 1.564, 11.55], [0.564, 1.267, 5.47], [7.092, 1.748, 12.074], [8.22, 1.629, 8.355], [8.423, 5.946, 9.574], [3.532, 5.379, 10.551], [4.979, 0.571, 7.32], [3.121, 4.092, 7.737], [9.58, 8.81, 12.615], [0.484, 8.93, 10.162], [1.491, 8.059, 12.587], [8.508, 2.124, 5.315], [10.028, 6.545, 11.441], [9.2, 8.319, 5.932], [1.374, 8.092, 9.064], [8.0, 7.351, 5.326], [5.723, 0.784, 9.995], [5.835, 0.018, 8.573], [8.465, 6.943, 10.912], [1.862, 1.843, 8.832], [3.276, 1.653, 5.686], [4.308, 7.811, 9.131], [8.534, 2.35, 9.794], [3.187, 4.951, 9.056], [10.451, 4.202, 10.311], [0.59, 5.673, 10.528], [8.359, 4.29, 11.923], [0.874, 6.538, 9.194], [7.012, 6.582, 7.603], [8.378, 4.738, 13.544], [3.934, 6.487, 6.224], [2.883, 8.442, 9.56], [9.583, 1.3, 7.552], [5.411, 6.386, 5.53], [4.66, 1.943, 6.504], [0.157, 7.94, 5.283], [6.974, 6.236, 6.002], [0.956, 10.598, 12.145], [3.259, 1.979, 9.663], [9.21, 3.296, 10.94], [1.915, 0.639, 7.74], [9.534, 1.0, 5.948], [1.792, 3.168, 7.869], [2.84, 7.321, 5.365], [8.152, 7.243, 8.563], [7.395, 0.229, 8.167], [2.162, 9.77, 5.479], [4.149, 7.168, 7.666], [7.429, 4.682, 5.683], [3.195, 5.057, 6.45], [1.643, 8.293, 5.862], [4.44, 1.472, 12.025], [4.529, 6.659, 10.316], [9.048, 9.944, 5.681], [7.467, 2.858, 7.597], [9.178, 8.241, 17.586], [4.159, 4.029, 11.252], [5.922, 0.767, 11.619], [4.41, 3.12, 7.594], [1.981, 0.748, 6.095], [3.574, 2.512, 11.136], [0.751, 1.529, 9.925], [5.434, 8.967, 8.923], [2.167, 2.414, 11.972], [7.337, 3.072, 5.989], [9.196, 7.953, 7.535], [1.437, 8.235, 7.459], [0.508, 9.077, 11.809], [4.112, 5.999, 19.083], [1.785, 3.174, 14.406], [2.091, 0.681, 22.963], [0.338, 7.08, 23.387], [7.391, 3.428, 19.742], [2.094, 9.928, 21.378], [3.568, 7.913, 15.516], [5.592, 9.935, 21.375], [9.09, 0.682, 22.961], [5.591, 7.408, 21.576], [9.131, 9.704, 19.187], [5.591, 0.685, 22.959], [0.312, 5.908, 19.021], [5.665, 0.986, 18.746], [5.591, 2.158, 21.569], [0.242, 1.887, 18.245], [7.342, 8.522, 21.859], [7.342, 4.64, 23.332], [5.591, 5.935, 22.964], [0.343, 3.268, 21.861], [3.842, 4.639, 23.335], [3.752, 3.493, 19.642], [2.437, 9.37, 15.95], [0.401, 3.554, 15.633], [5.522, 2.335, 14.198], [2.306, 5.772, 17.377], [9.053, 5.796, 17.069], [0.358, 3.473, 19.74], [0.341, 4.638, 23.332], [9.092, 7.403, 21.566], [9.076, 1.218, 19.248], [7.344, 7.082, 23.386], [5.68, 8.125, 17.667], [7.342, 3.272, 21.858], [2.091, 7.401, 21.573], [7.361, 8.811, 19.738], [3.84, 8.52, 21.863], [9.044, 4.762, 19.095], [7.342, 9.89, 23.334], [0.34, 9.887, 23.329], [7.825, 10.484, 17.543], [2.091, 2.151, 21.571], [1.989, 1.232, 19.103], [3.826, 8.887, 19.732], [3.839, 7.08, 23.391], [5.634, 4.756, 19.317], [9.092, 2.154, 21.571], [9.042, 6.15, 13.835], [1.511, 3.386, 17.452], [2.047, 4.693, 19.112], [3.841, 3.271, 21.86], [4.041, 6.89, 17.206], [0.278, 10.326, 17.822], [2.021, 9.729, 19.141], [2.091, 5.931, 22.964], [5.591, 4.686, 21.377], [3.841, 1.831, 23.387], [3.843, 9.889, 23.336], [7.442, 1.959, 18.105], [7.34, 1.832, 23.384], [9.089, 9.931, 21.376], [9.127, 3.304, 17.754], [5.606, 9.556, 19.124], [9.092, 4.68, 21.375], [0.341, 1.829, 23.39], [0.338, 8.772, 19.808], [5.755, 3.767, 15.795], [5.542, 5.746, 16.454], [9.091, 5.934, 22.958], [7.255, 5.919, 18.886], [0.342, 8.517, 21.858], [2.094, 4.68, 21.38], [3.385, 10.319, 17.434], [7.587, 8.817, 13.328], [3.44, 2.067, 14.192], [1.971, 8.217, 17.664], [7.516, 7.148, 17.082], [7.566, 2.052, 14.026], [9.323, 10.058, 16.044], [8.198, 0.178, 14.183], [6.929, 4.46, 14.175], [-0.141, 1.668, 16.12], [7.677, 8.192, 15.22], [3.923, 2.93, 15.984], [0.281, 7.105, 13.913], [5.759, 3.405, 17.801], [0.451, 6.819, 17.199], [7.43, 7.153, 12.095], [0.473, 8.48, 15.391], [6.109, 9.842, 12.345], [9.237, 3.527, 14.275], [3.792, 1.964, 17.989], [0.688, 5.744, 15.339], [2.828, 0.339, 14.643], [7.237, 2.341, 16.07]]}, "notes_on_the_results": {"known_limit": "Where our DFT code holds a lanthanide's 4f shell in the core, it uses pslibrary's PAW files with an added f projector. That projector was set by agreement with VASP, so a repeat in VASP isn't wholly independent. "}, "run_times": ["melt and quench of 2 cells with the learned potential PET-MAD, 64 runs (167 atoms): 2,020 to 5,222 s each on 4 vCPUs (AMD EPYC, Intel Xeon).", "r²SCAN relaxation in our DFT code, 128 runs (167 atoms): 122 to 805 s each on 16 vCPUs (AMD EPYC, Intel Xeon).", "HSE06 single point in our DFT code, 4 runs (167 atoms): 458 to 646 s each on 16 vCPUs (AMD EPYC)."]}